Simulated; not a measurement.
{"material": "amorphous Zr₆₃Si₃₇", "family": "amorphous metals", "design": {"base": "Zr", "second": "Si", "second_percent": 37, "third": null, "third_percent": 0, "fourth": null, "fourth_percent": 0}, "nominal_atomic_percent": {"Si": 37.0, "Zr": 63.0}, "method": "One cell of this glass, which learned potentials quenched from the melt and DFT then relaxed. One cell's values scatter about the glass's. So fast a quench leaves more disorder than a real glass has, and the composition may really crystallise or unmix. VASP then calculated the cells in r²SCAN at one k-point, without spin. A cell counts as relaxed if no force is over 0.15 eV/Å. For the moduli, our DFT code relaxed the atoms of this cell further, to a tolerance of 0.01 eV/Å, in r²SCAN at one k-point, at VASP's volume and with spin treated as in VASP. No atom moved by more than 0.02 Å. Our DFT code then relaxed the atoms again under each of six strains, at ±1%. A cell gives no moduli if an atom then moves by over 0.15 Å. One k-point is coarse for a metal, so a finer mesh could move the moduli either way. The moduli are Voigt's averages, an upper bound. Neighbours are counted within the mean of their solid-angle shells, and their means are over the atoms. The mean bond length averages each kind of bond's median. The formation energy is from the elements' crystals and molecules, whose runs had their own cutoff and k-meshes, with no correction.", "check_against_measurements": {"summary": "Against measurements on amorphous metals, this method's mean error, and its root-mean-square error in a change, were: density 3% high and 9% (31 cases); Young's modulus 9% low and 17% (58 cases, and 2 with no value). Over amorphous materials of all sorts, they were 1% high and 2% for 50 bond lengths, and 1% high and 13% for 53 coordination numbers. No formation energy or thermal conductivity was compared. Magnetisations were compared almost only for alloys rich in Fe, Co and Ni. The spins start parallel, so a dilute alloy can keep a moment here and really be no ferromagnet, as Co₄₅Y₅₅ did, with 0.12 T. Moduli for which DFT relaxed the atoms under strain, as here, weren't compared with measurements. In those that were, a learned potential proposed how the atoms shift, which relaxes them less fully, and so gives stiffer values. So this record's method is probably further below measured moduli, on average, than that comparison shows.", "properties": {"density": {"bar": "missed, with an error in a change of 9%, against a bar of 5.5% and 80% for predicting no change", "least_change_taken_as_resolved": "10%"}, "Young's modulus": {"bar": "unchecked", "least_change_taken_as_resolved": "22%"}}}, "atoms_in_the_cell": {"Si": 37, "Zr": 63}, "density_g_per_cm3": 5.732, "youngs_modulus_gpa": 123.264, "mean_coordination": 11.62, "mean_bond_length_angstrom": 3.024, "formation_energy_ev_per_atom": -0.599, "bulk_modulus_gpa": 117.288, "shear_modulus_gpa": 46.52, "failures": [], "structure_from_the_learned_potential": {"cubic_cell_side_angstrom": 12.527, "positions_angstrom": {"Si": [[0.749, 10.244, 5.287], [2.846, 3.38, 11.622], [8.679, 2.53, 7.606], [7.15, 0.372, 2.977], [2.515, 11.929, 5.077], [10.933, 5.142, 10.125], [4.315, 11.243, 1.205], [3.669, 8.531, 3.525], [5.901, 4.912, 8.857], [0.137, 4.818, 1.112], [9.827, 11.095, 2.483], [4.884, 6.625, 2.626], [11.719, 5.733, 6.265], [2.744, 6.765, 7.274], [6.135, 12.525, 5.999], [7.789, 4.933, 4.079], [8.137, 2.51, 11.856], [4.792, 2.739, 1.082], [10.621, 11.705, 8.862], [10.345, 11.667, 11.195], [0.354, 1.817, 7.991], [2.885, 11.64, 10.037], [6.194, 9.463, 8.747], [9.818, 4.828, 2.748], [7.35, 4.897, 12.217], [7.955, 11.172, 11.936], [6.02, 9.906, 6.24], [1.212, 0.884, 2.26], [2.81, 3.492, 4.582], [0.105, 8.981, 0.79], [7.319, 8.743, 12.222], [9.376, 1.088, 3.806], [7.762, 6.848, 8.935], [8.92, 8.707, 2.995], [5.06, 0.59, 10.258], [0.806, 9.046, 7.672], [3.147, 7.35, 11.663]], "Zr": [[0.227, 2.216, 12.418], [4.538, 11.585, 7.891], [5.327, 7.254, 7.485], [4.982, 11.022, 3.964], [7.243, 2.234, 5.163], [2.024, 10.551, 2.652], [5.526, 3.145, 11.003], [3.192, 6.132, 4.678], [1.527, 4.256, 6.91], [6.019, 2.108, 8.061], [3.051, 0.708, 12.413], [7.17, 10.413, 1.849], [1.202, 11.759, 7.554], [0.413, 0.14, 10.371], [0.822, 1.803, 5.071], [11.424, 2.491, 2.427], [11.586, 9.32, 3.371], [12.175, 11.69, 0.799], [8.187, 8.495, 6.822], [12.076, 9.625, 10.18], [0.298, 6.732, 11.626], [2.945, 1.869, 9.091], [7.727, 2.995, 2.06], [11.048, 6.952, 1.723], [5.248, 4.161, 3.494], [1.893, 7.089, 1.81], [11.784, 12.194, 4.042], [9.258, 6.921, 11.322], [5.909, 6.961, 10.82], [9.823, 6.846, 4.701], [3.289, 5.368, 9.645], [2.241, 9.97, 12.094], [6.39, 7.869, 4.412], [8.771, 9.578, 9.822], [8.35, 11.038, 4.783], [7.744, 5.133, 6.732], [10.553, 0.777, 6.636], [3.878, 1.488, 6.06], [10.097, 3.461, 5.043], [0.449, 6.525, 8.681], [2.273, 3.445, 1.952], [4.623, 4.406, 6.544], [3.079, 8.837, 9.279], [3.899, 1.09, 3.048], [5.385, 10.599, 11.14], [4.774, 8.626, 0.993], [10.46, 1.955, 10.096], [9.912, 9.468, 0.329], [7.949, 11.538, 7.67], [11.019, 3.807, 7.79], [0.61, 3.69, 10.014], [7.814, 0.551, 10.085], [10.275, 7.082, 8.191], [6.253, 0.591, 0.363], [0.763, 7.581, 5.21], [10.887, 9.997, 6.741], [4.468, 5.325, 0.412], [7.642, 6.653, 1.667], [0.155, 4.938, 3.881], [8.381, 4.256, 9.74], [3.239, 9.275, 6.061], [10.155, 4.247, 0.072], [9.392, 0.608, 0.789]]}}, "structure_relaxed_by_dft": {"cubic_cell_side_angstrom": 12.527, "positions_angstrom": {"Si": [[0.744, 10.314, 5.287], [2.845, 3.384, 11.59], [8.685, 2.535, 7.591], [7.07, 0.396, 2.973], [2.679, 11.901, 5.202], [10.967, 5.131, 10.15], [4.312, 11.26, 1.198], [3.709, 8.546, 3.497], [5.922, 4.896, 8.853], [0.131, 4.817, 1.23], [9.766, 11.014, 2.479], [4.873, 6.622, 2.585], [11.705, 5.741, 6.288], [2.76, 6.737, 7.286], [6.151, 0.022, 5.959], [7.75, 4.903, 4.091], [8.16, 2.522, 11.853], [4.782, 2.767, 1.051], [10.426, 11.706, 8.93], [10.332, 11.606, 11.259], [0.39, 1.791, 7.952], [2.951, 11.665, 10.008], [6.157, 9.508, 8.694], [9.766, 4.817, 2.752], [7.376, 4.899, 12.221], [7.952, 11.152, 11.943], [6.011, 9.893, 6.2], [1.185, 0.91, 2.228], [2.735, 3.544, 4.585], [0.116, 8.977, 0.798], [7.293, 8.721, 12.23], [9.312, 1.116, 3.801], [7.801, 6.835, 8.934], [8.865, 8.721, 3.074], [5.1, 0.592, 10.218], [0.764, 9.015, 7.702], [3.145, 7.355, 11.634]], "Zr": [[0.276, 2.286, 12.396], [4.519, 11.608, 7.789], [5.365, 7.267, 7.511], [4.978, 11.026, 3.962], [7.222, 2.263, 5.156], [2.012, 10.578, 2.703], [5.551, 3.155, 11.003], [3.181, 6.182, 4.684], [1.492, 4.24, 6.919], [6.029, 2.146, 8.049], [3.059, 0.745, 12.353], [7.134, 10.422, 1.843], [1.287, 11.724, 7.57], [0.377, 0.063, 10.292], [0.913, 1.69, 5.041], [11.344, 2.477, 2.41], [11.569, 9.323, 3.409], [12.21, 11.696, 0.738], [8.211, 8.517, 6.817], [12.026, 9.595, 10.255], [0.384, 6.625, 11.717], [2.989, 1.89, 9.063], [7.665, 2.991, 2.025], [11.073, 6.952, 1.819], [5.187, 4.171, 3.481], [1.915, 7.059, 1.871], [11.688, 12.186, 3.951], [9.271, 6.911, 11.337], [5.919, 6.897, 10.815], [9.795, 6.814, 4.728], [3.291, 5.368, 9.612], [2.247, 9.991, 12.078], [6.366, 7.837, 4.403], [8.743, 9.546, 9.854], [8.345, 11.11, 4.773], [7.758, 5.158, 6.738], [10.582, 0.732, 6.666], [3.99, 1.592, 5.968], [10.093, 3.426, 5.039], [0.462, 6.482, 8.746], [2.285, 3.436, 1.936], [4.62, 4.506, 6.514], [3.078, 8.844, 9.278], [3.901, 1.07, 2.994], [5.417, 10.6, 11.1], [4.782, 8.636, 0.958], [10.513, 1.988, 10.198], [9.897, 9.41, 0.386], [7.869, 11.518, 7.679], [11.026, 3.794, 7.811], [0.63, 3.669, 9.948], [7.915, 0.555, 10.06], [10.327, 7.165, 8.19], [6.255, 0.595, 0.307], [0.748, 7.599, 5.18], [10.898, 10.09, 6.796], [4.439, 5.337, 0.365], [7.649, 6.666, 1.667], [0.146, 4.848, 3.967], [8.415, 4.247, 9.735], [3.232, 9.257, 6.052], [10.175, 4.275, 0.113], [9.364, 0.576, 0.808]]}}, "run_times": ["tight r²SCAN relaxation in our DFT code, 6 runs (100 atoms): 19 to 48 s each on 16 vCPUs (AMD EPYC).", "r²SCAN relaxations in our DFT code at a strain of each sign, 20 runs (100 atoms): 40 to 115 s each on 16 vCPUs (AMD EPYC, Intel Xeon)."]}